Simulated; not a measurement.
{"formula": "KAcTe2", "space_group": "R-3m", "property": "relaxed structure and formation energy", "method": {"name": "r²SCAN+rVV10", "program": "dft", "known_error": "On compounds with a large volume per atom in our tests, it missed measured formation enthalpies by 0.06 eV per atom and volumes by 1.7% on average."}, "notes": ["A learned potential took the relaxation's first steps, and DFT finished it. No distortion of lower symmetry was looked for, except any that an order of spins or orbitals brings, so the crystal may be unstable against one.", "The values with spin–orbit coupling rest on a further run, with no atom moved. All the others leave it out.", "The hull is built from a list of measured and predicted phases of these elements, in the same method. Most of those were relaxed by a learned potential and then loosely by DFT, which in a few left the potential's cell as it was.", "The formation energy is relative to bcc K, fcc Ac and trigonal Te.", "Actinium has no stable isotope, so this crystal is radioactive.", "The gap in r²SCAN+rVV10 is typically 20 to 30% too narrow, by our tests.", "With spin–orbit coupling a gap in r²SCAN+rVV10 is usually too narrow, so it needn't be nearer the real one than the gap without."], "structure": {"cell": {"a": 4.819, "c": 24.303}, "sites": [["K", "3a", 0, 0, 0], ["Ac", "3b", 0, 0, 0.5], ["Te", "6c", 0, 0, 0.2426]], "relaxed_in": "r²SCAN+rVV10", "before_relaxation": {"source": "a calculated one from the Alexandria database", "space_group": "R-3m", "cell": {"a": 4.849, "c": 24.811}, "sites": [["K", "3a", 0, 0, 0], ["Ac", "3b", 0, 0, 0.5], ["Te", "6c", 0, 0, 0.241]]}}, "values": {"formation_energy_eV_per_atom": -1.76, "energy_above_hull_meV_per_atom": 0, "cohesive_energy_eV_per_atom": 4.2, "band_gap_eV": 2.16, "gap_is_direct": false, "least_direct_gap_eV": 2.57, "density_g_per_cm3": 5.31, "volume_Å3_per_atom": 40.73, "magnetic_order": "none", "formation_energy_with_spin_orbit_eV_per_atom": -1.753, "band_gap_with_spin_orbit_eV": 1.88, "least_direct_gap_with_spin_orbit_eV": 2.3, "dimensions_of_bonding": 3, "is_polar": false, "nearest_neighbours_Å": {"Ac–Te": 3.34, "K–Te": 3.55}, "neighbours": {"K": "6 Te at 3.55 Å [KTe₆ octahedron, angles 86 to 94°]", "Ac": "6 Te at 3.34 Å [AcTe₆ octahedron]", "Te": "3 Ac at 3.34 Å and 3 K at 3.55 Å"}, "lowest_mixture_of_other_formulas": [{"formula": "Ac2Te3", "space_group": "Pnma", "share_of_atoms": 0.625, "formation_energy_eV_per_atom": -1.921, "structure_is_by_analogy": true}, {"formula": "K2Te", "space_group": "Fm-3m", "share_of_atoms": 0.375, "formation_energy_eV_per_atom": -1.205, "structure_is_from": "the Materials Project"}], "energy_above_that_mixture_meV_per_atom": -107}, "notes_on_the_results": {"notes": ["Through its 6 Te, Ac shares edges with 6 Ac. That count leaves out K.", "Learned potentials relaxed some other structures of this formula and put them higher, and DFT didn't calculate them. The nearest is in space group Fm-3m, and is estimated to lie about 165 meV per atom higher.", "The relaxed crystal is itself among the listed phases, one built by analogy with a form of KLaTe₂.", "No moments survive from a start with parallel spins.", "The band gap is indirect, from Γ to the zone-boundary point k = (0, 0.5, 1). The least direct gap lies at the zone-boundary point k = (0, 0.5, 1). Here k is in the reciprocal axes of the conventional cell."]}, "run_times": {"relaxation_and_ground_state": ["The learned potential PET-MAD, first guess at the structure, which DFT may not use (4 atoms): 16 s on 4 vCPUs (Intel Xeon).", "r²SCAN+rVV10 single point, 2 runs (4 atoms): 8 s (32 k-points) and 21 s (64 k-points, spin-polarised) on 4 vCPUs (AMD EPYC).", "r²SCAN+rVV10 relaxation, 2 runs (4 atoms): 34 s (256 k-points, 3 steps) and 48 s (64 k-points, 6 steps) on 4 vCPUs (AMD EPYC).", "r²SCAN+rVV10 single point with band energies, 2 runs (4 atoms, 64 k-points): 11 s (bands at 13 k-points) and 13 s (bands at 48 k-points) on 4 vCPUs (AMD EPYC).", "r²SCAN+rVV10+SOC single point with band energies (4 atoms, 32 k-points, bands at 9 k-points): 36 s on 4 vCPUs (AMD EPYC).", "r²SCAN+rVV10+SOC single point with band energies (4 atoms, 32 k-points, with a search for the band edges over many further k-points): 37 s on 16 vCPUs (AMD EPYC).", "Together these used 22 vCPU-minutes."]}}